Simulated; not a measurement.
{"material": "amorphous SiO₂/largely crystalline HfO₂ with an oxide layer of 75% W and 25% Ce", "family": "dipole layers between amorphous silica and largely crystalline hafnia", "design": {"dopant": "W", "codopant": "Ce", "share": 25}, "added_cations_1e14_per_cm2": {"Ce": 1.81, "W": 5.44}, "method": "Learned potentials made this structure. NEP89 quenched the two films, and PET-MAD relaxed them, and then, with every mass set to 25 u, melted the middle of the stack at 5000 K, held it at 3200 K for 4.5 ps, cooled it to 1400 K in 9 ps and then to 100 K, and relaxed it. r²SCAN at 500 eV (PAW, Γ point, dipole correction) then relaxed it for up to 12 steps, towards 0.12 eV/Å. Atoms tagged 0 stayed where the potentials put them, and those tagged 2 moved as one body. The undoped stacks' and crystalline oxides' values were calculated beforehand in the DFT code, with the same PAW files. A threshold shift is the vacuum step of a blank, which is the same stack with a layer of HfO₂, less this stack's.", "check_against_measurements": "This method missed its check: for six elements, differences between mean shifts were 0.32 V off, where 0.25 was allowed and predicting no change gives 0.44. That supports a large change's direction, and not its size. The other quantities are unchecked. No measured shift was compared for Ce. No measured shift was compared for W.", "limits": "There is no silicon channel, gate metal or fixed charge, and the layer was put at the interface by hand. The potentials have no explicit long-range electrostatics. PET-MAD's energies favour large dipoles more than r²SCAN's do, so it probably exaggerates differences between layers. The slab's free faces can set its gap. The melt's height is fixed by an assumed volume for each oxide, which the added thickness mostly repeats.", "note": "This is one small glass. Its step scatters from glass to glass by 0.6 to 1.2 V, depending on the layer, so only the mean of many is a prediction. A state's shares are as the DFT code divides it among the atoms, and another division would give other shares.", "zero_of_the_shifts": "The blank only adds HfO₂ to HfO₂, which should shift nothing, yet its vacuum step lies 0.26 ± 0.05 V from that of the stack with no layer, for an unknown cause. So the zero of these shifts is unsure by about that much, and those from the blank were mostly more negative than the measured ones.", "threshold_shift_of_all_cells_V": {"mean": -0.38, "standard_error": 0.066, "cells": 123, "mean_from_the_stack_with_no_layer": -0.108}, "r2SCAN": {"vacuum_step_hafnia_less_silica_eV": -1.768, "slab_gap_eV": 1.64, "highest_filled_state_shares": {"O": 0.95, "Si": 0.0, "Hf": 0.04, "Ce": 0.0, "W": 0.0}, "lowest_empty_state_shares": {"O": 0.04, "Si": 0.0, "Hf": 0.0, "Ce": 0.95, "W": 0.01}, "threshold_shift_V": -0.137, "largest_force_left_eV_per_angstrom": 0.102, "dopants": {"Ce": {"effective_coordination_number": 5.14, "oxygen_bond_angstrom": 2.234, "share_of_its_oxygens_on_Si": 0.17, "share_of_its_oxygens_on_Hf": 0.33}, "W": {"effective_coordination_number": 4.4, "oxygen_bond_angstrom": 1.825, "share_of_its_oxygens_on_Si": 0.11, "share_of_its_oxygens_on_Hf": 0.59}}, "Si_O_Si_bridges": 45, "oxygens_on_one_Si": 7, "O_O_bonds": 0}, "structure_from_the_learned_potentials": {"cell_angstrom": [10.5, 10.5, 31.0], "elements": "O O O O O Si O Si O O O O Si O Si O Si O Si O O O O Si O Si Si Si O Si O O O Si O Si Si O Si Si O O Si O O Si O Si O O O O O O O Si Si O O O O Si O O O O O O Si O O Si O Hf O O O O Hf Hf O O Hf O O Hf O O Hf O Hf O O O O O Hf O Hf O O O O O O O Hf O O O Hf Hf Hf O O Hf O Hf Hf O O O Hf Hf Hf O O O O O O Hf Hf Hf O O Hf O O O O O O Hf O O O Ce O O O W W O O O O O W W O O O O O O O W O O W O Ce O", "tags": "000101110101011001100000000101101110000000101101110011000101111110111101122221211211221121212222121122221221211221121212221111222112111211111212111111111111111111111111111111", "positions_angstrom": [[1.98, 3.914, 8.184], [7.871, 2.614, 8.301], [5.545, 5.747, 6.805], [4.896, 7.756, 10.377], [4.013, 0.08, 6.225], [2.392, 2.019, 11.475], [3.553, 5.241, 10.573], [1.041, 4.107, 13.274], [9.98, 6.447, 5.424], [0.444, 1.686, 19.347], [4.756, 4.007, 8.573], [6.164, 1.06, 11.727], [0.583, 4.335, 8.913], [6.915, 9.483, 10.321], [3.56, 8.176, 11.18], [0.914, 9.46, 9.163], [7.845, 2.907, 6.686], [1.327, 2.9, 12.258], [2.112, 10.383, 9.735], [8.814, 4.104, 6.165], [8.344, 1.584, 5.851], [6.611, 7.559, 8.482], [1.002, 4.284, 5.77], [5.262, 9.753, 6.841], [1.362, 9.98, 6.649], [8.335, 0.04, 6.373], [10.143, 5.045, 6.264], [8.983, 0.541, 13.782], [5.351, 8.254, 6.218], [6.23, 4.261, 14.178], [8.787, 2.128, 13.222], [2.798, 0.661, 8.477], [9.979, 4.465, 13.074], [7.456, 0.242, 11.192], [3.673, 1.635, 12.396], [9.176, 7.733, 6.062], [5.084, 4.227, 7.004], [10.095, 8.07, 7.359], [2.203, 3.553, 6.595], [0.196, 9.522, 7.714], [6.27, 3.27, 6.436], [4.989, 9.603, 8.428], [5.199, 2.218, 12.282], [9.394, 0.018, 7.628], [8.475, 1.076, 10.238], [4.202, 3.858, 10.066], [2.123, 1.965, 6.29], [2.117, 5.741, 11.099], [8.27, 10.3, 12.495], [5.312, 3.396, 11.146], [6.756, 10.362, 6.712], [8.835, 9.25, 5.444], [2.199, 7.325, 10.878], [3.843, 8.004, 12.75], [10.26, 2.956, 9.086], [2.582, 0.539, 6.878], [6.294, 7.138, 6.935], [3.236, 9.635, 10.601], [7.734, 7.048, 6.254], [5.059, 5.408, 14.199], [8.558, 3.547, 10.932], [8.673, 3.611, 12.572], [7.399, 4.475, 13.062], [1.956, 5.383, 12.711], [1.475, 0.858, 10.847], [10.331, 5.324, 7.866], [3.02, 2.769, 10.195], [0.874, 5.104, 10.294], [8.779, 2.549, 9.659], [5.566, 2.814, 13.741], [3.7, 4.014, 6.187], [5.863, 8.639, 9.439], [5.681, 5.833, 19.146], [1.665, 7.343, 24.049], [5.163, 0.66, 25.576], [10.415, 0.973, 23.75], [5.162, 3.467, 25.514], [8.763, 9.935, 21.617], [8.666, 2.093, 24.044], [6.928, 4.857, 17.456], [9.274, 1.651, 17.315], [1.663, 0.66, 25.572], [3.334, 6.041, 21.601], [2.108, 5.045, 17.678], [5.167, 8.72, 25.522], [5.166, 7.344, 24.053], [2.025, 1.876, 21.921], [3.032, 1.073, 19.676], [3.416, 10.009, 25.148], [1.505, 7.13, 21.984], [10.417, 10.011, 25.146], [3.374, 3.884, 19.427], [3.415, 0.974, 23.756], [8.666, 5.908, 25.574], [5.16, 5.906, 25.576], [6.919, 8.752, 23.571], [10.292, 8.711, 21.253], [10.415, 6.226, 23.754], [6.905, 6.78, 21.102], [10.22, 6.321, 17.696], [1.664, 5.907, 25.57], [3.415, 6.227, 23.754], [1.661, 3.467, 25.509], [6.914, 6.228, 23.761], [7.607, 4.87, 21.139], [3.408, 3.497, 23.559], [10.412, 4.756, 25.138], [5.18, 10.096, 21.173], [10.415, 8.747, 23.568], [1.294, 6.309, 15.253], [1.734, 2.991, 20.343], [3.411, 4.757, 25.14], [5.164, 2.092, 24.047], [10.171, 9.376, 19.278], [5.097, 7.201, 21.91], [6.916, 10.01, 25.152], [4.951, 4.663, 21.65], [1.664, 2.092, 24.04], [8.899, 7.853, 18.271], [1.668, 8.718, 25.518], [8.664, 3.468, 25.513], [10.41, 3.498, 23.556], [0.67, 2.227, 16.078], [1.354, 10.337, 18.889], [10.433, 5.602, 21.49], [3.884, 6.769, 17.106], [6.913, 3.501, 23.561], [6.915, 0.978, 23.762], [8.667, 8.719, 25.526], [1.67, 9.705, 20.958], [1.898, 8.829, 14.819], [6.913, 4.758, 25.145], [7.098, 0.291, 21.079], [3.348, 0.234, 21.541], [7.972, 0.628, 15.162], [8.67, 0.661, 25.573], [9.023, 2.438, 19.488], [7.588, 8.032, 19.828], [4.866, 4.249, 17.303], [7.868, 9.45, 17.334], [10.23, 6.946, 20.087], [3.424, 8.75, 23.566], [6.256, 1.574, 17.115], [8.666, 7.346, 24.054], [2.51, 8.88, 18.1], [2.314, 2.426, 17.149], [5.999, 3.057, 19.659], [4.196, 2.185, 17.933], [0.021, 0.946, 14.598], [8.799, 7.098, 22.026], [9.607, 9.402, 14.157], [7.775, 0.679, 16.977], [0.413, 9.53, 15.42], [10.147, 3.912, 16.512], [1.458, 3.595, 14.748], [0.961, 0.243, 16.818], [10.286, 3.855, 20.446], [10.181, 8.472, 16.616], [3.994, 5.546, 18.433], [4.114, 9.003, 17.167], [3.962, 0.254, 16.819], [1.833, 4.694, 21.522], [7.712, 0.815, 19.237], [3.206, 6.592, 19.729], [5.327, 1.997, 21.963], [6.969, 4.193, 15.612], [7.97, 2.211, 21.402], [0.72, 5.374, 16.643], [7.656, 6.624, 17.346], [8.24, 3.865, 18.471], [6.289, 3.505, 21.317], [4.662, 8.467, 15.489], [3.567, 6.906, 14.481], [5.374, 8.923, 18.312]]}, "structure_after_r2SCAN": {"cell_angstrom": [10.5, 10.5, 31.0], "elements": "O O O O O Si O Si O O O O Si O Si O Si O Si O O O O Si O Si Si Si O Si O O O Si O Si Si O Si Si O O Si O O Si O Si O O O O O O O Si Si O O O O Si O O O O O O Si O O Si O Hf O O O O Hf Hf O O Hf O O Hf O O Hf O Hf O O O O O Hf O Hf O O O O O O O Hf O O O Hf Hf Hf O O Hf O Hf Hf O O O Hf Hf Hf O O O O O O Hf Hf Hf O O Hf O O O O O O Hf O O O Ce O O O W W O O O O O W W O O O O O O O W O O W O Ce O", "tags": "000101110101011001100000000101101110000000101101110011000101111110111101122221211211221121212222121122221221211221121212221111222112111211111212111111111111111111111111111111", "positions_angstrom": [[1.98, 3.914, 8.184], [7.871, 2.614, 8.301], [5.545, 5.747, 6.805], [4.896, 7.818, 10.408], [4.013, 0.08, 6.225], [2.38, 2.045, 11.536], [3.571, 5.365, 10.461], [1.042, 4.179, 13.277], [9.98, 6.447, 5.424], [0.301, 1.824, 19.27], [4.756, 4.007, 8.573], [6.162, 1.133, 11.613], [0.583, 4.335, 8.913], [6.943, 9.503, 10.302], [3.546, 8.246, 11.178], [0.914, 9.46, 9.163], [7.845, 2.907, 6.686], [1.378, 2.803, 12.522], [2.081, 10.424, 9.737], [8.814, 4.104, 6.165], [8.344, 1.584, 5.851], [6.611, 7.559, 8.482], [1.002, 4.284, 5.77], [5.262, 9.753, 6.841], [1.362, 9.98, 6.649], [8.335, 0.04, 6.373], [10.143, 5.045, 6.264], [9.057, 0.696, 13.681], [5.351, 8.254, 6.218], [6.26, 4.317, 14.101], [8.808, 2.228, 13.086], [2.798, 0.661, 8.477], [10.009, 4.552, 12.932], [7.457, 0.266, 11.184], [3.706, 1.618, 12.365], [9.176, 7.733, 6.062], [5.084, 4.227, 7.004], [10.095, 8.07, 7.359], [2.203, 3.553, 6.595], [0.196, 9.522, 7.714], [6.27, 3.27, 6.436], [4.989, 9.603, 8.428], [5.204, 2.255, 12.23], [9.394, 0.018, 7.628], [8.524, 1.098, 10.275], [4.168, 3.927, 10.056], [2.123, 1.965, 6.29], [2.137, 5.78, 11.061], [8.164, 10.358, 12.562], [5.266, 3.474, 11.146], [6.756, 10.362, 6.712], [8.835, 9.25, 5.444], [2.188, 7.376, 10.924], [3.824, 8.14, 12.76], [10.26, 2.956, 9.086], [2.582, 0.539, 6.878], [6.294, 7.138, 6.935], [3.211, 9.697, 10.608], [7.734, 7.048, 6.254], [5.114, 5.489, 14.16], [8.518, 3.63, 10.843], [8.684, 3.721, 12.462], [7.422, 4.573, 12.994], [2.043, 5.331, 12.644], [1.454, 0.926, 10.839], [10.331, 5.324, 7.866], [2.924, 2.918, 10.296], [0.887, 5.119, 10.286], [8.779, 2.558, 9.642], [5.595, 2.87, 13.679], [3.7, 4.014, 6.187], [5.878, 8.654, 9.436], [5.677, 6.047, 19.024], [1.47, 7.56, 23.89], [4.967, 0.876, 25.418], [10.219, 1.19, 23.591], [4.966, 3.684, 25.355], [8.617, 10.084, 21.446], [8.47, 2.309, 23.885], [6.914, 5.016, 17.326], [9.121, 1.868, 17.265], [1.467, 0.877, 25.413], [3.161, 6.262, 21.445], [2.262, 5.314, 17.259], [4.971, 8.937, 25.364], [4.971, 7.561, 23.894], [1.836, 2.111, 21.767], [2.939, 1.312, 19.588], [3.22, 10.225, 24.989], [1.308, 7.333, 21.815], [10.221, 10.227, 24.987], [3.265, 4.191, 19.273], [3.219, 1.191, 23.597], [8.47, 6.124, 25.415], [4.965, 6.123, 25.417], [6.724, 8.969, 23.412], [10.141, 8.842, 21.099], [10.219, 6.443, 23.595], [6.733, 6.928, 20.885], [10.518, 6.805, 17.423], [1.468, 6.123, 25.411], [3.219, 6.444, 23.595], [1.466, 3.684, 25.35], [6.719, 6.444, 23.602], [7.487, 5.025, 21.042], [3.213, 3.713, 23.4], [10.217, 4.973, 24.98], [5.026, 10.295, 21.08], [10.219, 8.964, 23.409], [1.304, 6.58, 14.925], [1.612, 3.189, 20.155], [3.216, 4.974, 24.981], [4.968, 2.309, 23.888], [10.117, 9.491, 19.145], [4.929, 7.4, 21.746], [6.721, 10.227, 24.993], [4.815, 4.882, 21.488], [1.468, 2.308, 23.882], [8.9, 7.991, 18.115], [1.473, 8.935, 25.359], [8.468, 3.685, 25.354], [10.214, 3.715, 23.397], [0.458, 2.506, 16.252], [1.286, 10.522, 18.848], [10.234, 5.739, 21.342], [3.958, 7.098, 17.024], [6.718, 3.718, 23.402], [6.72, 1.194, 23.604], [8.471, 8.936, 25.367], [1.546, 9.911, 20.884], [2.102, 9.105, 15.176], [6.718, 4.974, 24.986], [6.952, 0.447, 20.963], [3.212, 0.457, 21.453], [8.078, 0.619, 15.1], [8.474, 0.878, 25.414], [8.891, 2.577, 19.414], [7.492, 8.14, 19.625], [4.836, 4.456, 17.195], [7.736, 9.575, 17.322], [10.026, 7.029, 19.897], [3.228, 8.967, 23.408], [6.141, 1.633, 16.895], [8.471, 7.563, 23.895], [2.469, 9.133, 18.012], [2.112, 2.704, 17.348], [5.822, 3.21, 19.544], [4.117, 2.377, 17.822], [-0.037, 1.287, 14.724], [8.634, 7.29, 21.865], [10.136, 9.812, 13.725], [7.684, 0.777, 16.886], [0.505, 9.844, 15.344], [10.063, 4.285, 16.63], [1.288, 3.929, 14.871], [0.86, 0.484, 16.836], [10.148, 3.999, 20.31], [9.915, 8.842, 16.273], [3.967, 5.796, 18.296], [3.98, 9.381, 16.949], [3.688, 0.608, 16.519], [1.671, 4.908, 21.318], [7.553, 0.981, 19.122], [3.144, 6.832, 19.562], [5.114, 2.22, 21.827], [6.992, 4.217, 15.536], [7.802, 2.365, 21.318], [0.784, 5.654, 16.359], [7.788, 6.706, 17.146], [8.08, 4.013, 18.455], [6.133, 3.696, 21.196], [4.751, 8.729, 15.395], [3.677, 7.06, 14.499], [5.204, 9.569, 18.125]]}, "run_times": ["melt and quench of 2 cells with the learned potential PET-MAD, 64 runs (174 atoms): 2,205 to 5,605 s each on 4 vCPUs (AMD EPYC, Intel Xeon).", "r²SCAN relaxation, 128 runs (174 atoms): 479 to 16,549 s each on 16 vCPUs (AMD EPYC, Intel Xeon).", "HSE06 single point, 4 runs (174 atoms): 662 to 1,140 s each on 16 vCPUs (AMD EPYC, Intel Xeon)."]}